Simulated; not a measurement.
{"formula": "Y6IrTe5", "space_group": "C2/m", "property": "band gap", "method": {"name": "HSE06, without phonons or spin–orbit coupling", "program": "dft", "known_error": "In our tests HSE06 left no gap in two magnets that are measured to have one of about 1 eV or more."}, "notes": ["The calculation keeps the crystal's symmetry, so it could miss a gap that needs orbitals or charges to order, or atoms to pair."], "caution": "The crystal's structure or ground state is in some doubt; see the notes after the results.", "values": {"band_gap_eV": 0.0}, "structure": {"cell": {"a": 7.566, "b": 13.061, "c": 7.513, "beta": 109.52}, "sites": [["Y", "4i", 0.2156, 0, 0.7699], ["Y", "8j", 0.2197, 0.1475, 0.2219], ["Ir", "2a", 0, 0, 0], ["Te", "2d", 0, 0.5, 0.5], ["Te", "4g", 0, 0.3359, 0], ["Te", "4h", 0, 0.1796, 0.5]], "relaxed_in": "r²SCAN+rVV10", "starting_structure": "a guess, made by putting other elements into another crystal's structure, and relaxing or resizing it with learned potentials"}, "ground_state": {"method": "r²SCAN+rVV10", "program": "dft", "energy_above_hull_meV_per_atom": 0, "band_gap_eV": 0.0, "band_gap_with_spin_orbit_eV": 0.0, "magnetic_order": "ferromagnetic", "kind_of_order_is_decided_in_this_method": false}, "notes_on_the_results": {"notes": ["It isn't counted as a half-metal in HSE06: the majority spin has a gap of 0.18 eV, but the Fermi level lies at or beyond its lower edge.", "The remaining notes are on the crystal's structure and ground state.", "The magnetic order is undecided, since the lowest states are too close to rank with confidence. DFT often gives a metal weak moments that the real one lacks, so this one's may not be real."]}, "run_times": {"this_property": ["HSE06 single point with band energies (12 atoms, 36 k-points, bands at 11 k-points, spin-polarised): 2.4 min on 16 vCPUs (AMD EPYC).", "PBEsol+U single point (12 atoms, 8 k-points, spin-polarised): 7 s on 4 vCPUs (AMD EPYC).", "HSE06 single point (12 atoms, 36 k-points, spin-polarised): 57 s on 16 vCPUs (AMD EPYC).", "Together these used 54 vCPU-minutes."]}}